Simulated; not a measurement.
{"formula": "AcHI", "space_group": "R-3m", "property": "orbital make-up of the electronic states", "method": {"name": "r²SCAN+rVV10, with Löwdin's projections of the states", "program": "our DFT code", "known_error": "In our tests on 61 crystals, our DFT code and VASP agreed within 0.05 eV on a centre and 1 point on a share nine times in ten, but another choice of orbitals often changes a share by 10 to 60% of itself, and typically moves a centre by 0.1 eV, or by 0.3 for an early metal's d and 0.7 for a metal's p."}, "notes": ["Our DFT code projects the states on free atoms' orbitals, made orthogonal by Löwdin's method, and our own script averages over energy, so counts and shares are approximate.", "A shell's centre is the mean energy of the middle 80% of its filled states, over all its element's atoms, and its marks are the means around their 10% and 90% points. Its count includes its share of the bonds, so a formally empty shell has one too.", "Energies are from the Fermi level, and states are counted down to −12 eV, or −17 for Ac 6d and I 5p. A shell may have gaps between its marks, so its centre is a mean and needn't be a level. Weight in a distant band can pull a mark far out, and the centre too.", "Densities of states are of both spins, and are converged to about 5%, except beside narrow peaks and in dips. Those at the Fermi level are averaged over about 0.1 eV, so beside a steep edge they take in its tail.", "The rest of the states lies in shells that aren't named, such as most elements' outer s, or in no orbital, as between the atoms. Most metals' empty p shells aren't projected on, so their neighbours' counts and shares take in part of that weight.", "The d shell of Ac is wide enough to take in part of the neighbours' states, so its weight in the filled states and at the Fermi level can be too high.", "The f shell of Ac is empty in the free atom, so its count is mixed in from other states, and its weight in the filled states and at the Fermi level depends much on the projection.", "These states are calculated without spin–orbit coupling, which would split I 5p."], "structure": {"cell": {"a": 4.358, "c": 32.766}, "sites": [["Ac", "6c", 0, 0, 0.1196], ["H", "6c", 0, 0, 0.1967], ["I", "6c", 0, 0, 0.3849]], "relaxed_in": "r²SCAN+rVV10", "starting_structure": "a calculated one from the Alexandria database"}, "values": {"filled_shells": {"Ac 6d": {"electrons_per_atom": 2.0, "centre_eV": null, "lower_mark_eV": null, "upper_mark_eV": -1.1}, "Ac 5f": {"electrons_per_atom": 0.3, "centre_eV": -4.15, "lower_mark_eV": -5.7, "upper_mark_eV": -1.1}, "H 1s": {"electrons_per_atom": 1.1, "centre_eV": -5.38, "lower_mark_eV": -6.3, "upper_mark_eV": -4.2}, "I 5p": {"electrons_per_atom": 5.1, "centre_eV": -4.7, "lower_mark_eV": -5.7, "upper_mark_eV": -4.0}}, "states_at_the_fermi_level_per_eV_per_atom": 0.13, "mean_states_per_eV_per_atom_in_ranges_from_the_fermi_level": {"−1.5 to 0 eV": 0.19, "−0.3 to 0 eV": 0.047, "0 to 0.3 eV": 0.26, "0 to 1.5 eV": 0.7}, "shares_at_the_fermi_level_percent": {"Ac 6d": 84, "Ac 5f": 9, "I 5p": 2, "the rest": 5}, "states_at_the_fermi_level_per_eV_per_atom_of_its_element": {"Ac 6d": 0.33, "Ac 5f": 0.034, "H 1s": 0.001, "I 5p": 0.008}}, "ground_state": {"method": "r²SCAN+rVV10", "program": "our DFT code", "energy_above_hull_meV_per_atom": 0, "magnetic_order": "none"}, "notes_on_the_results": {"notes": ["Part of Ac 6d lies far down, among the s bands, which pull its lower mark down to −8.8 eV, and can pull its centre too, which comes out at −3.83 eV, so neither is given as a value.", "Within 1.5 eV of the Fermi level the density of states, per eV and atom and averaged over about 0.1 eV, is highest (1.21) at +0.80 eV. It stays above half of that from +0.43 to +1.13 eV. Within 1.5 eV of the Fermi level it is lowest (0.031) at −0.20 eV."]}, "run_times": {"this_property": ["Our DFT code, r²SCAN+rVV10 single point with density of states (6 atoms, 10×10×10 k-mesh, 18×18×18 k-mesh for the density of states): 61 s on 16 vCPUs (Intel Xeon)."]}}